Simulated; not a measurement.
{"subject": "Segregation of C to the coincidence interface of Cu(111) with Ti-terminated TiN(111)", "series": ["Guests at the coincidence interface of Cu(111) with Ti-terminated TiN(111), in which the guest changes", "C at the interfaces of Cu (fcc), in which the other material or the faces that meet changes"], "method": "Plane-wave PAW r²SCAN, at a cutoff of 510 eV, with no spin–orbit coupling, zero-point energy or entropy. The periodic cell has 147 sites and one guest for every 0.66 nm² of the interface, 8.8 Å from its images. Its size is fixed, and its second interface, whose atoms are held, is 14.7 Å away across the Cu. The learned potential PET-MAD proposed forms at the interface from 47 starts. r²SCAN relaxed 5 of those forms, mostly the likeliest to be lowest. The perfect crystal, in a cell of 108 sites, was searched likewise. The starts had the guest both on sites and in holes, and an atom that it replaces goes to the perfect crystal. A guest beside a vacancy wasn't tried, and a large one may lie lower there. Nor was it tried on the sites of the TiN or inside that, where it may lie lower. Relaxations ran to 0.015 eV/Å, looser than the program's default, on 6 k-points with a Gaussian smearing of 0.25 eV. Each energy is a single point on 35 k-points, at a smearing of 0.15 eV, with a search for lower electronic states, extrapolated to no smearing. In those the program solves a few k-points and interpolates to the rest, which isn't its default, and the search's trials take a coarser mesh. The other cells' meshes are about as dense. The other methods are such single points on r²SCAN's lowest structures, scaled to their own volume of Cu: PBEsol (480 eV, lengths × 0.9964) and RPBE (480 eV, lengths × 1.0269). Neighbours are an element's atoms up to 1.25 times as far as its nearest. A segregation energy is a form's energy less that of the guest's lowest form in the perfect crystal, so a negative one means that the interface binds it. Whether the guest would dissolve or precipitate isn't tested.", "known_errors": "In our tests on 6 cases at interfaces, twice the area moved the lowest segregation energy by 0.04 eV on average (8% of the mean size, and at most 0.11 eV), and the change in the work of separation by 0.07 eV on average (8% of the mean size, and at most 0.18 eV). Harder searches on other potentials found a form over 0.05 eV lower, in the bulk or at the interface, in none of 20 random cases, and on the faces in 4 of 20. None of those tests had a compound wire or SiO2. ", "lab_check": "Too few measurements could be compared to pass or fail our segregation energies at interfaces. Against the only one, a loosely measured enthalpy at Al's interface with Al₂O₃, r²SCAN bound the guest too weakly, by 57% of the measured size.", "clean_interface": {"method": "r²SCAN", "surface_cells_of_wire_and_partner": [4, 3], "angle_between_their_shortest_lattice_vectors_deg": 30.0, "wire_strain_percent": 0, "partner_principal_strains_percent": [-2.4, -2.4], "wire_thickness_A": 14.7, "partner_thickness_A": 9.6, "wire_atoms_in_a_full_layer": 12, "wire_atoms_added_at_the_interface": 0, "wires_outer_layers": [{"atoms": 12, "spacing_from_the_partners_first_layer_A": 2.27}], "pairs_across_the_interface": {"Cu-N": {"shortest_A": 3.52}, "Cu-Ti": {"shortest_A": 2.5, "within_3.5_A": {"pairs_per_nm2": 54.2, "mean_A": 2.87}}}, "work_of_separation_J_m2": 3.65, "work_of_parting_one_layer_within_the_wire_J_m2": 3.0, "found_by": "learned potentials' searches over translations and the number of the wire's atoms, with the lowest forms relaxed in r²SCAN. The orientation and termination were chosen, and the interface was kept sharp."}, "in_the_perfect_crystal": [{"form": "interstitial", "r²SCAN": {"nearest_site_of_the_clean_cell_A": 1.79, "guest_to_neighbours_A": {"Cu": [1.9, 1.9, 1.91, 1.91, 1.91, 1.91]}, "guest_Voronoi_volume_A3": 6.9, "largest_move_of_the_host_A": 0.12, "guest_Bader_charge_e": -1.01}}, {"form": "off its site, with one Cu site left empty 1.6 Å away", "r²SCAN": {"site_without_the_guest": {"neighbours": "12 Cu at a mean 2.53 Å", "Voronoi_volume_A3": 11.4}, "guest_off_that_site_A": 1.55, "guest_to_neighbours_A": {"Cu": [1.89, 1.89, 1.89, 1.89, 2.05]}, "guest_Voronoi_volume_A3": 9.7, "largest_move_of_the_host_A": 0.09, "guest_Bader_charge_e": -0.89, "above_the_lowest_eV": 1.0}}], "at_the_interface": [{"form": "interstitial, on the plane", "such_places_per_nm2": 4.52, "r²SCAN": {"nearest_site_of_the_clean_cell_A": 1.78, "guest_to_neighbours_A": {"Cu": [1.94, 1.94, 1.94], "Ti": [2.09, 2.09, 2.09]}, "guest_Voronoi_volume_A3": 8.3, "largest_move_of_the_host_A": 0.16, "guest_Bader_charge_e": -1.49, "segregation_energy_eV": -2.34}}, {"form": "interstitial, on the plane", "such_places_per_nm2": 4.52, "r²SCAN": {"nearest_site_of_the_clean_cell_A": 1.78, "guest_to_neighbours_A": {"Cu": [1.93, 1.94, 1.94], "Ti": [2.08, 2.08, 2.09]}, "guest_Voronoi_volume_A3": 8.3, "largest_move_of_the_host_A": 0.16, "guest_Bader_charge_e": -1.5, "segregation_energy_eV": -2.31}}, {"form": "interstitial, 0.2 Å from the plane", "such_places_per_nm2": 13.55, "r²SCAN": {"nearest_site_of_the_clean_cell_A": 1.24, "guest_to_neighbours_A": {"Cu": [1.87, 1.95, 1.98], "Ti": [1.99, 2.11, 2.31]}, "guest_Voronoi_volume_A3": 8.4, "largest_move_of_the_host_A": 0.76, "guest_Bader_charge_e": -1.44, "segregation_energy_eV": -1.58}}, {"form": "in place of Cu, 0.2 Å from the plane", "such_places_per_nm2": 4.52, "r²SCAN": {"site_without_the_guest": {"neighbours": "9 Cu at a mean 2.55 Å and 3 Ti at a mean 2.75 Å", "Voronoi_volume_A3": 12.3}, "guest_off_that_site_A": 0.86, "guest_to_neighbours_A": {"Cu": [1.96, 1.96, 1.96], "Ti": [2.12, 2.12, 2.12]}, "guest_Voronoi_volume_A3": 8.5, "largest_move_of_the_host_A": 0.72, "guest_Bader_charge_e": -1.43, "segregation_energy_eV": -1.12}}, {"form": "in place of Cu, 0.3 Å from the plane (the roomiest site)", "such_places_per_nm2": 13.55, "r²SCAN": {"site_without_the_guest": {"neighbours": "9 Cu at a mean 2.54 Å and 2 Ti at a mean 2.81 Å", "Voronoi_volume_A3": 12.5}, "guest_off_that_site_A": 1.09, "guest_to_neighbours_A": {"Cu": [1.88, 2.11, 2.17], "Ti": [2.03, 2.18, 2.24]}, "guest_Voronoi_volume_A3": 10.1, "largest_move_of_the_host_A": 0.66, "guest_Bader_charge_e": -1.42, "segregation_energy_eV": -0.88}}], "lowest_form": {"segregation_energy_eV": {"r²SCAN": -2.34, "PBEsol": -2.2, "RPBE": -2.19}, "agreement": "The methods agree on the sign. In r²SCAN, PBEsol and RPBE the interface binds the guest. They span 0.15 eV, or 6% of the largest."}, "cohesion": {"method": "The cell is parted between its two materials by 13 Å of vacuum, with a dipole correction, and relaxed. The change in the work of separation is the guest's energy on the faces less that in its lowest form at the interface (Rice and Wang's measure), so a positive one strengthens it and a negative one embrittles it. This is ideal brittle parting, with no plasticity, and it matters only as far as the guest gathers there. r²SCAN relaxed 8 of the potential's forms on the faces. The two materials stay joined at the cell's second interface.", "lab_check": "This sort missed its lab check, of the sign of a guest's effect on adhesion. With the guest in the lowest form that counted on either face, r²SCAN (in some cases r²SCAN+rVV10) had the right sign in 12 of 13 cases where it lowers a measured adhesion, and in 6 of 11 where it raises one (3 of 11 before we found values on oxides' faces unsound, and stopped counting them). With the guest kept on the wire's face those were 9 of 13 and 9 of 11. Most of the measurements are loose, and a bare face can be far more reactive than a real one.", "doubts": ["Some of these results are doubtful; see the notes after them."], "with_the_guest_on_the_face_of_the_wire": {"form": "added, 0.7 Å beneath the outermost plane of the face of Cu", "r²SCAN": {"guest_to_neighbours_A": {"Cu": [1.87, 1.87, 1.87, 1.99, 1.99, 1.99]}, "guest_Voronoi_volume_A3": 7.3, "largest_move_of_the_host_A": 0.27, "guest_Bader_charge_e": -1.0, "change_in_work_function_eV": 0.02, "segregation_energy_eV": -0.28}, "change_in_work_of_separation_eV_per_guest": {"r²SCAN": 2.07, "PBEsol": 1.92, "RPBE": 2.0}, "at_this_coverage": {"r²SCAN": {"J_m2": 0.5, "percent_of_the_clean_work": 13.7}}, "agreement": "The methods agree on the sign. In r²SCAN, PBEsol and RPBE it raises the work of this parting, which isn't the easiest. They span 0.15 eV, or 7% of the largest."}, "with_the_guest_on_the_face_of_the_other_material": {"form": "added, 1.2 Å beyond the outermost plane of the face of TiN", "r²SCAN": {"guest_to_neighbours_A": {"Ti": [1.98, 1.98, 1.98]}, "largest_move_of_the_host_A": 0.1, "guest_Bader_charge_e": -1.57, "change_in_work_function_eV": 0.28, "segregation_energy_eV": -2.51}, "change_in_work_of_separation_eV_per_guest": {"r²SCAN": -0.17, "PBEsol": -0.16, "RPBE": -0.24}, "at_this_coverage": {"r²SCAN": {"J_m2": -0.04, "percent_of_the_clean_work": -1.1}}, "agreement": "The methods agree on the sign. In r²SCAN, PBEsol and RPBE it lowers the work of separation of the interface. They span 0.08 eV, or 33% of the largest."}, "notes_on_the_results": {"doubts": ["In r²SCAN, PBEsol and RPBE, on the faces, the cell without the guest is magnetic, and the guest can change its moments.", "The clean Cu parts more easily within itself, so this isn't where the joint would break, and its own atoms may also gain by staying on the other face."]}}, "structure": {"about": "The lowest form at the interface, relaxed in r²SCAN, in Å, from the guest outwards. The interface is normal to z.", "cell": [[7.585, 4.379, 0.0], [-7.585, 4.379, 0.0], [0.0, 0.0, 24.258]], "atoms": "C 0.00 0.00 0.00; Cu -1.44 0.66 -1.11; Cu 0.15 -1.58 -1.11; Cu 1.30 0.92 -1.11; Ti 1.66 -0.04 1.27; Ti -0.80 1.45 1.27; Ti -0.86 -1.42 1.27; N 0.85 1.45 2.45; N 0.83 -1.47 2.45; N -1.69 0.01 2.45; Cu -2.53 -1.49 -0.95; Cu -0.02 2.94 -0.95; Cu 2.56 -1.45 -0.95; Cu -1.25 -0.77 -3.13; Cu -0.03 1.47 -3.13; Cu 1.29 -0.70 -3.13; Ti 1.67 2.94 1.29; Ti 1.71 -2.92 1.29; Ti -3.38 -0.03 1.29; Ti 0.00 0.00 3.68; Cu -2.42 2.93 -1.03; Cu -1.32 -3.57 -1.03; Cu 3.76 0.63 -1.03; Cu -3.88 0.85 -1.01; N 3.38 0.01 2.43; N -1.70 2.93 2.43; N -1.69 -2.94 2.43; Cu -2.56 1.47 -3.13; Cu 2.56 1.48 -3.13; Cu 0.01 -2.95 -3.13; Ti 4.18 -1.46 1.28; Ti 4.23 1.49 1.28; Ti 2.53 1.46 3.66; Ti -0.01 -2.92 3.66; Ti -2.53 1.47 3.66; Ti 2.53 -1.46 3.67; Ti -0.01 2.93 3.67; Ti -2.53 -1.47 3.67; Cu -3.75 -0.69 -3.09; Cu 1.28 3.60 -3.09; Cu 2.48 -2.90 -3.09; Cu 3.80 -0.75 -3.11; N -4.21 1.46 2.44; N -4.22 -1.47 2.44; Cu 0.00 0.00 -5.18; Cu -4.91 -1.44 -1.01; N 1.68 0.00 4.93; N -0.85 1.46 4.93; N -0.85 -1.46 4.93; Cu -2.52 0.00 -5.18; Cu 1.26 2.18 -5.18; Cu 1.26 -2.18 -5.18; Cu -1.26 -2.20 -5.17; Cu -1.27 2.19 -5.17; Cu 2.54 0.01 -5.17; N 1.68 -2.92 4.93; N 1.68 2.92 4.93; N -3.37 0.00 4.93; Cu 5.04 1.47 -3.11; Ti 5.05 0.00 3.66; Ti -5.06 0.00 3.67; Ti 0.83 -1.46 6.20; Ti 0.84 1.46 6.20; Ti -1.69 0.01 6.20; Cu -6.37 0.59 -1.01; N 4.21 -1.46 4.93; N 4.21 1.46 4.93; Cu -3.79 -2.17 -5.17; Cu 3.78 -2.19 -5.17; Cu 0.01 4.37 -5.17; Ti 6.75 -0.03 1.28; Ti 3.37 0.00 6.20; Ti -1.69 -2.92 6.20; Ti -1.70 2.92 6.20; Cu 6.34 -0.72 -3.11; N -6.75 0.01 2.44; Cu -5.05 0.00 -5.14; Cu 5.06 0.00 -5.16; Cu 0.00 -1.46 -7.23; Cu 1.26 0.73 -7.23; Cu -1.27 0.73 -7.23; N 0.00 0.00 7.44; Ti -4.22 1.46 6.20; Ti -4.22 -1.46 6.20; Cu 2.53 -1.46 -7.23; Cu -2.53 -1.46 -7.23; Cu 0.00 2.92 -7.23; N 2.52 -1.46 7.39; N 0.00 2.92 7.39; N -2.53 -1.46 7.39; N 2.52 1.46 7.43; N 0.00 -2.92 7.43; N -2.53 1.46 7.43; Cu -3.80 0.73 -7.22; Cu 3.79 0.73 -7.22; N 6.74 0.00 4.93; Ti 1.70 -0.03 8.58; Ti -0.88 -1.46 8.58; Ti -0.83 1.49 8.58; Cu -5.06 -1.46 -7.22; Cu 5.05 -1.46 -7.22; N 5.05 0.00 7.44; N -5.06 0.00 7.44; Ti -6.75 0.01 6.20; Ti 1.70 -2.89 8.58; Ti 1.65 2.92 8.58; Ti -3.36 -0.03 8.58; Cu 1.26 -0.73 -9.28; Cu -1.27 -0.73 -9.28; Cu 0.00 1.46 -9.28; Cu -6.32 0.73 -7.22; Cu 6.32 0.73 -7.22; Ti 4.18 -1.46 8.58; Ti 4.22 1.49 8.58; Cu 2.53 1.46 -9.29; Cu 0.00 -2.92 -9.29; Cu -2.53 1.46 -9.29; Cu 3.79 -0.72 -9.28; Cu 2.53 -2.92 -9.28; Cu -1.27 3.64 -9.28; Cu -2.52 -2.92 -9.28; Cu -3.80 -0.73 -9.28; Ti 6.75 -0.03 8.58; Cu 1.19 0.85 10.86; Cu 0.13 -1.45 10.86; Cu -1.33 0.61 10.86; Cu 2.52 -1.46 10.78; Cu 0.00 2.92 10.78; Cu -2.53 -1.46 10.78; Cu -6.33 -0.73 -9.28; Cu 0.00 0.00 -11.34; Cu 3.72 0.61 10.86; Cu -1.34 -3.53 10.86; Cu -2.40 2.92 10.86; Cu -3.87 0.85 10.86; Cu 2.49 -0.01 -11.34; Cu -1.26 -2.16 -11.34; Cu -1.25 2.17 -11.34; Cu 1.28 -2.21 -11.34; Cu 1.27 2.22 -11.34; Cu -2.56 -0.01 -11.34; Cu -4.93 -1.45 10.86; Cu 3.80 -2.16 -11.34; Cu 3.81 2.17 -11.34; Cu -5.06 0.00 -11.33; Cu 5.05 0.00 -11.34; Cu -6.39 0.61 10.86; Cu 7.55 -0.01 -11.34"}, "run_times": ["relaxations with the learned potential PET-MAD, which propose the guest's sites, 4 runs (108 to 147 atoms): 87 to 396 s each on 16 vCPUs (AMD EPYC, Intel Xeon).", "r²SCAN relaxation, 13 runs (108 to 148 atoms): 95 to 1,489 s each on 8 vCPUs (AMD EPYC, Intel Xeon).", "r²SCAN single point, with a search for lower electronic states, in the DFT code, 6 runs (108 to 148 atoms): 33 to 212 s each on one H200.", "PBEsol stresses of the perfect crystal, for its lattice, in the DFT code (1 atoms): 4 s on 16 vCPUs (AMD EPYC).", "PBEsol single point, with a search for lower electronic states, in the DFT code (109 atoms): 508 s on 16 vCPUs (AMD EPYC).", "PBEsol single point, with a search for lower electronic states, in the DFT code, 5 runs (108 to 148 atoms): 22 to 75 s each on one H200.", "RPBE stresses of the perfect crystal, for its lattice, in the DFT code (1 atoms): 5 s on 16 vCPUs (AMD EPYC).", "RPBE single point, with a search for lower electronic states, in the DFT code (109 atoms): 420 s on 16 vCPUs (AMD EPYC).", "RPBE single point, with a search for lower electronic states, in the DFT code, 2 runs (108 to 148 atoms): 30 to 64 s each on one H100.", "r²SCAN single point, with a search for lower electronic states, in the DFT code, 4 runs (147 to 148 atoms): 1,194 to 1,425 s each on 16 vCPUs (AMD EPYC, Intel Xeon).", "r²SCAN single point, with a search for lower electronic states, in the DFT code, 2 runs (148 atoms): 56 to 194 s each on one H100.", "RPBE single point, with a search for lower electronic states, in the DFT code, 4 runs (147 to 148 atoms): 28 to 89 s each on one H200.", "r²SCAN relaxation, 3 runs (146 to 148 atoms): 29 to 54 s each on one H100.", "r²SCAN relaxation, 8 runs (147 to 148 atoms): 30 to 51 s each on one H200.", "PBEsol single point, with a search for lower electronic states, in the DFT code (148 atoms): 68 s on one H100."]}